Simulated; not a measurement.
{"property": "migration barrier of a dopant or an impurity", "host": "InGaAs2", "host_structure": "ordered zinc-blende", "guest": "F", "defect": "interstitial F", "charge": -1, "unpaired_electrons": 0, "choice_of_charge": "A rough first look in r²SCAN tried the charges +1 and −1. This one was taken as the lowest of those over part of the gap. It needn't be the stable one at a given Fermi level.", "definition": "The highest point of the lowest path that was found on which the guest can travel without end in at least one direction, counted from the defect's lowest form (a form is a relaxed local minimum), at a fixed charge and spin. As for diffusion in equilibrium, the path needn't pass through that form, though a guest that starts there has to get out of it first. The guest may take a host atom's site while that atom stays beside it (within 3.3 Å for the lowest form, unless the path has a lower one, and about 4.7 Å on the way, or 0.3 Å more in the larger cell). It leaves out the energy to form the defect, and any trapping at others.", "method": "Plane-wave PAW DFT in our DFT code, on the host's r²SCAN lattice, with the supercell fixed and all atoms free. Forms were relaxed from many starts and joined by climbing-image elastic bands, in r²SCAN at 420 eV, in 64 sites with 2×2×2 k-points. The search then went on from its low forms and hops in 144 sites with one mean-value k-point. In all it took 66 relaxations and 29 bands in r²SCAN. r²SCAN's barrier is from single points on the deciding structures, at 520 eV with 2×2×2 k-points. HSE06's adds to each of those the change from r²SCAN to HSE06 in the 64-site cell, where both relaxed the forms and the bands. HSE06 had no search of its own. The barrier has no spin polarisation. Single points at 420 eV, with the searches' k-points, then tested the lowest form and the highest saddle against r²SCAN's triplet and, if that lay under 2.5 eV above, against a start with opposite spins. Warnings about magnetism can come from those. A charged cell has a uniform background, and no correction, which would nearly cancel in a barrier. There is no zero-point, thermal, spin–orbit or added dispersion term.", "known_errors": "Against measured barriers of interstitials, r²SCAN missed 13 in covalent semiconductors, mostly silicon, by 0.11 eV on average (at worst 0.75 too low); 5 of H, Li and He in TiO₂, SnO₂ and In₂O₃ by 0.42 eV on average (at worst 1.15 too low); and 10 loosely measured ones, most in nitrides, by 0.43 eV on average (at worst 1.15 too low). HSE06 did about as well. None was of a halogen or in HfO₂, ZrO₂ or Al₂O₃, and a measured barrier can include trapping or be along a harder direction. The search can miss a lower form or path. A second one, with other random starts and twice the effort, moved 3 of 97 barriers by over 0.1 eV. VASP, on the same structures, came within 0.02 eV of 18 r²SCAN barriers of closed-shell defects in hosts with a gap, on average, and 0.11 at worst.", "doubts": ["Some of these results are doubtful; see the notes after them."], "migration_barrier_eV": {"r2SCAN": 0.67, "HSE06": 0.66}, "r2SCAN_barrier_is_for_travel": "within the (0 0 1) plane, to within about 0.05 eV", "directions": {"about": "These are r²SCAN's as relaxed, and those by extent count from form A. Directions and planes are in the conventional cell, and stand for their equivalents, which together may span more dimensions than one path does. All but the lowest had a lighter search, and so are upper bounds.", "r2SCAN_barriers_by_extent_of_travel_eV": {"along [1 0 0]": 0.66, "within the (0 0 1) plane": 0.66, "in all three dimensions": 1.36}}, "path": {"about": "Structures and energies here are r²SCAN's as relaxed, before the final single points, and energies count from form A. A letter stands for all of a form's copies by symmetry, and a hop may be taken either way. Up to five of the lowest forms are listed, with those on the path. Other atoms than those named may lie well off their sites.", "forms": {"A": {"r2SCAN_energy_eV": 0.0, "is": "F between the sites. Nearest to the guest are 1 Ga at 2.17 Å, 2 In at 2.39 Å and 1 Ga at 2.67 Å."}, "B": {"r2SCAN_energy_eV": 1.29, "is": "F between the sites. Nearest to the guest are 1 Ga at 1.84 Å."}, "C": {"r2SCAN_energy_eV": 1.3, "is": "F between the sites. Nearest to the guest are 4 As at 2.57 to 2.58 Å, 2 In at 2.87 to 2.89 Å and 4 Ga at 2.88 to 2.90 Å."}}, "hops": [{"hop": 1, "between": ["A", "A"], "largest_moves": "F by 3.9 Å", "r2SCAN_energies_along_it_eV": [0.0, 0.38, 0.65, 0.66, 0.66, 0.65, 0.55, 0.15, 0.0], "is_the_highest": true}], "a_sequence_of_hops_that_repeats": [1], "at_the_highest_saddle": "Nearest to the guest are 1 In at 2.41 Å, 4 As at 2.68 to 2.83 Å, 2 In at 2.84 to 2.85 Å and 2 Ga at 2.95 Å."}, "r2SCAN_as_relaxed_by_sites_in_the_supercell_eV": {"64": 0.65, "144": 0.66, "64, for the larger cell's form and saddle": 0.65}, "structures": {"about": "The cells are the host's r²SCAN ones. The atoms are those within 4.5 Å of the guest, in Å from it, as r²SCAN relaxed them. The saddle needn't lie beside the lowest form.", "space_group": "P-4m2 (115)", "conventional_cell_ang": [[4.153, 0.0, 0.0], [0.0, 4.153, 0.0], [0.0, 0.0, 5.924]], "supercell_ang": [[12.458, 0.0, 11.847], [0.0, 12.458, 11.847], [0.0, -12.458, 11.847]], "lowest_form": ["F 0.00 0.00 0.00", "Ga 1.69 0.00 -1.36", "In -0.14 1.98 1.34", "In -0.14 -1.98 1.34", "Ga -2.19 0.00 -1.52", "As 1.98 -2.18 -0.18", "As 1.98 2.18 -0.18", "As -0.19 0.00 -2.98", "As -0.16 0.00 3.08", "As -2.26 2.11 -0.19", "As -2.26 -2.11 -0.19"], "highest_saddle": ["F 0.00 0.00 0.00", "In 1.70 -1.70 0.00", "As -0.22 -2.02 -1.75", "As 2.03 0.23 1.75", "As -2.30 0.20 1.64", "As -0.19 2.30 -1.64", "In -2.18 -1.82 -0.03", "In 1.82 2.19 0.03", "Ga -0.16 0.21 2.94", "Ga -0.21 0.16 -2.94", "In -2.23 2.23 0.00"]}, "notes_on_the_results": {"doubts": ["The lowest form's or the saddle's largest moves, in the smaller cell and then in HSE06, add up to over 0.8 Å, so HSE06's value is less sure."]}, "warnings_in_any_run_including_those_set_aside": {"cutoff_below_recommended": "The cutoff of 420 eV is below the recommended 500 eV.", "barrier_in_doubt": "The path is highest at an end point, so it has no barrier, to the accuracy of force_tolerance.", "neb_end_point": "The last end point is at least 0.603 eV higher than another geometry on the same side of the energy maximum, so the barrier from this end point is underestimated.", "lost_moment": "An atom or the cell lost its initial magnetic moment."}, "run_times": ["a first look at one charge, with several r²SCAN relaxations side by side, in our DFT code (65 atoms): 965 s on 16 vCPUs (AMD EPYC).", "a stretch of the search, which is many r²SCAN relaxations and elastic bands, in our DFT code, 3 runs (65 to 145 atoms): 4,655 to 6,329 s each on 16 vCPUs (AMD EPYC).", "r²SCAN single point, in our DFT code, 2 runs (65 atoms): 84 to 85 s each on 16 vCPUs (AMD EPYC).", "r²SCAN single point, at the higher cutoff and on the finer mesh, in our DFT code, 3 runs (145 atoms): 246 to 256 s each on 16 vCPUs (AMD EPYC).", "relaxations in r²SCAN and then in HSE06, in our DFT code (65 atoms): 421 s on 16 vCPUs (AMD EPYC).", "elastic bands in r²SCAN and then in HSE06, with their ends' relaxations, in our DFT code, 2 runs (65 atoms): 1,747 to 1,789 s each on 16 vCPUs (AMD EPYC).", "elastic bands in r²SCAN and then in HSE06, with their ends' relaxations, in our DFT code, 2 runs (65 atoms): 1,184 to 1,293 s each on 32 vCPUs (AMD EPYC).", "HSE06 single point, in our DFT code (65 atoms): 311 s on 16 vCPUs (AMD EPYC).", "r²SCAN single points that test a closed shell against spin-polarised states, in our DFT code (145 atoms): 588 s on 16 vCPUs (AMD EPYC).", "r²SCAN and HSE06 single points that test a closed shell against spin-polarised states, in our DFT code, 2 runs (65 atoms): 1,876 to 1,909 s each on 16 vCPUs (AMD EPYC)."]}